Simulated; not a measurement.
{"material": "monolayer MoSe₂ on Sc(10-10)", "family": "contacts to monolayer semiconductors", "design": {"channel": "MoSe2", "contact": "Sc", "face": "(10-10)"}, "system": "monolayer MoSe₂ on Sc(10-10)", "channel": "MoSe₂", "contact": "Sc", "contact_structure": "hcp", "contact_face": "(10-10)", "method": "One unstrained sheet on a slab of the contact, relaxed in r²SCAN+rVV10 by our DFT code, with 0.1 eV of Gaussian smearing, from a structure that the learned potential PET-MAD had chosen and relaxed. The free sheet's HSE06 band edges, with spin–orbit shifts from r²SCAN in VASP, are placed by the electrostatic potential at the sheet's innermost atoms. The values are the cells' weighted mean.", "check_against_measurements": {"summary": "Against published spectra of 18 monolayers on clean conductors (such as those of Bruix et al.), hole barriers were 0.20 eV off (root mean square, and 0.64 at worst), and the change from one channel to another 0.13 eV off, while three monolayer transistors' electron barriers (Xing et al. and Liu et al.) were 0.16 to 0.63 eV under the calculated ones. The change from one contact to another is much less sure: in those spectra it was 0.23 eV off, no better than predicting no change (0.20), and in devices, mostly of thicker flakes that were calculated as one sheet, it was 0.34 eV off against 0.42, a gain that rests on one laboratory's series, with only 5 of 14 large calculated changes measured at half their size or more. One more measured contact gave no result, as its relaxation didn't settle. A later comparison, with one spectrum each of MoSSe, WSSe, PtTe₂, phosphorene, arsenene and PbI₂ (such as that of Sakano et al.), was worse: their hole barriers were 0.38 eV off (0.73 for phosphorene), and a change of channel 0.41 eV, against 0.73 for predicting none. Beyond those, only the dichalcogenides of Mo and W, PtSe₂, InSe and GaSe were compared. The other properties, the metallic compounds and most of the other contacts weren't.", "properties": {"electron barrier": {"bar": "missed, with an error of 0.23 eV in a change of contact in spectra, against 0.20 for predicting no change, though it met the bar in devices and, over all the spectra, for a change of channel", "least_change_taken_as_resolved": "0.45 eV"}, "hole barrier": {"bar": "missed, with an error of 0.23 eV in a change of contact in spectra, against 0.20 for predicting no change, though it met the bar in devices and, over all the spectra, for a change of channel", "least_change_taken_as_resolved": "0.45 eV"}}, "failed": {"a barrier's change between two contacts, against spectra": "an error in a change of 0.23 eV, against a bar of 0.40 and 0.20 for predicting no change, though it beat that against devices"}}, "limits": "This is an ideal, clean and static contact to an undoped sheet, unlike a metal that is evaporated straight onto one. The free sheet's edges are moved rigidly, which leaves out the contact's screening of the gap and the mixing of their states. Barriers read from transistors can be far lower. Only pure Fe, Co and Ni have spin, and no charge density wave is looked for, though a contact's free top layer can relax into one. The sheet can shift one thin slab's work function by up to about 0.3 eV.", "caution": "Some of these results are doubtful; see the notes after them.", "definitions": "The electron barrier is the sheet's conduction edge less the Fermi level, and the hole barrier the Fermi level less its valence edge. The spacing is between the two facing planes of atoms. The work of separation parts the two without letting either relax.", "free_sheet": {"structure": "2H", "lattice_A": [3.304, 3.304], "ionisation_energy_eV": 5.622, "electron_affinity_eV": 3.817}, "values": {"electron_barrier_eV": 0.997, "hole_barrier_eV": 0.809, "work_function_of_slab_underside_eV": 3.674, "vacuum_level_change_on_adding_sheet_eV": 1.061, "rigid_work_of_separation_J_per_m2": 3.742, "spacing_between_outer_planes_A": 1.64}, "cells": [{"contact_thickness": "6 planes", "contact_strains": [0.0281, -0.0358], "area_A2": 85.07, "weight": 0.5, "values": {"electron_barrier_eV": 1.004, "hole_barrier_eV": 0.801, "work_function_of_slab_underside_eV": 3.67, "vacuum_level_change_on_adding_sheet_eV": 1.07, "rigid_work_of_separation_J_per_m2": 3.789, "spacing_between_outer_planes_A": 1.611}, "largest_force_eV_per_A": 0.024, "structure_from_learned_potential": {"cell_A": [[3.304, 0.0, 0.0], [-1.652, 25.749, 0.0], [0.0, 0.0, 27.005]], "symbols": ["Mo", "Se", "Se", "Mo", "Se", "Se", "Mo", "Se", "Se", "Mo", "Se", "Se", "Mo", "Se", "Se", "Mo", "Se", "Se", "Mo", "Se", "Se", "Mo", "Se", "Se", "Mo", "Se", "Se", "Sc", "Sc", "Sc", "Sc", "Sc", "Sc", "Sc", "Sc", "Sc", "Sc", "Sc", "Sc", "Sc", "Sc", "Sc", "Sc", "Sc", "Sc", "Sc", "Sc", "Sc", "Sc", "Sc", "Sc", "Sc", "Sc", "Sc", "Sc", "Sc", "Sc"], "positions_A": [[2.537, 4.396, 16.905], [2.466, 6.216, 18.672], [2.464, 6.348, 15.176], [4.113, 7.058, 16.989], [4.087, 9.162, 18.515], [4.11, 9.125, 15.381], [2.428, 10.357, 16.955], [2.383, 12.09, 18.749], [2.383, 12.199, 15.098], [4.031, 12.864, 17.011], [3.961, 14.962, 18.563], [3.962, 14.978, 15.522], [2.291, 16.217, 17.038], [2.25, 17.799, 18.915], [2.249, 18.107, 15.114], [3.898, 18.732, 17.287], [3.856, 20.451, 19.253], [3.841, 21.048, 16.134], [2.193, 21.838, 17.935], [2.177, 23.324, 20.005], [2.072, 23.445, 14.426], [3.826, 24.164, 18.359], [3.829, 26.377, 19.529], [3.767, 25.524, 16.293], [2.169, 26.87, 17.659], [2.479, 29.196, 18.572], [2.657, 28.722, 15.172], [-1.175, 20.848, 13.894], [-1.005, 15.754, 13.592], [-0.798, 10.145, 13.51], [-0.416, 4.517, 13.515], [0.28, 0.313, 14.194], [0.577, 18.219, 12.706], [0.766, 12.895, 12.8], [0.967, 7.44, 12.888], [1.455, 2.344, 12.425], [0.409, 23.362, 12.493], [0.33, 20.6, 10.837], [0.661, 15.45, 10.837], [0.991, 10.3, 10.837], [1.322, 5.15, 10.837], [1.652, 0.0, 10.837], [-1.156, 18.025, 9.782], [-0.826, 12.875, 9.782], [-0.496, 7.725, 9.782], [-0.165, 2.575, 9.782], [-1.487, 23.174, 9.782], [-1.322, 20.6, 8.077], [-0.991, 15.45, 8.077], [-0.661, 10.3, 8.077], [-0.33, 5.15, 8.077], [0.0, 0.0, 8.077], [0.496, 18.025, 7.0], [0.826, 12.875, 7.0], [1.156, 7.725, 7.0], [1.487, 2.575, 7.0], [0.165, 23.174, 7.0]]}, "structure_after_dft": {"cell_A": [[3.304, 0.0, 0.0], [-1.652, 25.749, 0.0], [0.0, 0.0, 27.005]], "symbols": ["Mo", "Se", "Se", "Mo", "Se", "Se", "Mo", "Se", "Se", "Mo", "Se", "Se", "Mo", "Se", "Se", "Mo", "Se", "Se", "Mo", "Se", "Se", "Mo", "Se", "Se", "Mo", "Se", "Se", "Sc", "Sc", "Sc", "Sc", "Sc", "Sc", "Sc", "Sc", "Sc", "Sc", "Sc", "Sc", "Sc", "Sc", "Sc", "Sc", "Sc", "Sc", "Sc", "Sc", "Sc", "Sc", "Sc", "Sc", "Sc", "Sc", "Sc", "Sc", "Sc", "Sc"], "positions_A": [[2.531, 4.385, 16.886], [2.454, 6.319, 18.545], [2.46, 6.433, 15.158], [4.097, 7.264, 16.928], [4.08, 9.302, 18.506], [4.106, 9.286, 15.286], [2.428, 10.471, 16.947], [2.38, 12.229, 18.71], [2.378, 12.403, 14.979], [4.025, 12.953, 16.971], [3.974, 15.1, 18.559], [3.978, 15.197, 15.633], [2.311, 16.558, 17.159], [2.27, 17.846, 19.252], [2.285, 18.131, 14.849], [3.916, 18.906, 17.75], [3.893, 20.577, 19.702], [3.862, 21.089, 16.412], [2.219, 21.809, 18.216], [2.269, 23.568, 19.99], [2.083, 23.368, 14.458], [3.917, 24.163, 18.246], [3.891, 26.462, 19.291], [3.789, 25.591, 16.197], [2.223, 27.07, 17.459], [2.49, 29.298, 18.595], [2.597, 28.721, 15.221], [-1.155, 20.78, 14.133], [-0.977, 15.673, 13.57], [-0.819, 10.222, 13.45], [-0.491, 4.474, 13.56], [0.249, 0.198, 14.007], [0.611, 18.208, 12.677], [0.763, 12.929, 12.719], [0.86, 7.478, 13.024], [1.391, 2.345, 12.41], [0.413, 23.235, 12.496], [0.33, 20.6, 10.83], [0.661, 15.45, 10.83], [0.991, 10.3, 10.83], [1.322, 5.15, 10.83], [1.652, 0.0, 10.83], [-1.156, 18.025, 9.746], [-0.826, 12.875, 9.746], [-0.496, 7.725, 9.746], [-0.165, 2.575, 9.746], [-1.487, 23.174, 9.746], [-1.322, 20.6, 8.045], [-0.991, 15.45, 8.045], [-0.661, 10.3, 8.045], [-0.33, 5.15, 8.045], [0.0, 0.0, 8.045], [0.496, 18.025, 7.005], [0.826, 12.875, 7.005], [1.156, 7.725, 7.005], [1.487, 2.575, 7.005], [0.165, 23.174, 7.005]]}}, {"contact_thickness": "8 planes", "contact_strains": [0.0281, -0.0358], "area_A2": 85.07, "weight": 0.5, "values": {"electron_barrier_eV": 0.989, "hole_barrier_eV": 0.816, "work_function_of_slab_underside_eV": 3.677, "vacuum_level_change_on_adding_sheet_eV": 1.051, "rigid_work_of_separation_J_per_m2": 3.695, "spacing_between_outer_planes_A": 1.67}, "largest_force_eV_per_A": 0.017, "structure_from_learned_potential": {"cell_A": [[3.304, 0.0, 0.0], [-1.652, 25.749, 0.0], [0.0, 0.0, 29.858]], "symbols": ["Mo", "Se", "Se", "Mo", "Se", "Se", "Mo", "Se", "Se", "Mo", "Se", "Se", "Mo", "Se", "Se", "Mo", "Se", "Se", "Mo", "Se", "Se", "Mo", "Se", "Se", "Mo", "Se", "Se", "Sc", "Sc", "Sc", "Sc", "Sc", "Sc", "Sc", "Sc", "Sc", "Sc", "Sc", "Sc", "Sc", "Sc", "Sc", "Sc", "Sc", "Sc", "Sc", "Sc", "Sc", "Sc", "Sc", "Sc", "Sc", "Sc", "Sc", "Sc", "Sc", "Sc", "Sc", "Sc", "Sc", "Sc", "Sc", "Sc", "Sc", "Sc", "Sc", "Sc"], "positions_A": [[3.279, 0.777, 19.931], [3.24, 2.363, 21.806], [3.239, 2.659, 18.004], [4.887, 3.29, 20.174], [4.846, 5.025, 22.131], [4.828, 5.597, 19.012], [3.182, 6.405, 20.803], [3.17, 7.91, 22.858], [3.049, 7.98, 17.319], [4.818, 8.737, 21.205], [4.818, 10.957, 22.359], [4.753, 10.091, 19.134], [3.157, 11.453, 20.488], [3.457, 13.76, 21.459], [3.615, 13.277, 18.081], [5.164, 14.707, 19.797], [5.096, 16.528, 21.566], [5.092, 16.662, 18.075], [3.439, 17.372, 19.883], [3.418, 19.477, 21.407], [3.445, 19.435, 18.27], [5.066, 20.667, 19.843], [5.022, 22.4, 21.637], [5.024, 22.509, 17.986], [3.367, 23.173, 19.899], [3.297, 25.272, 21.455], [3.297, 25.289, 18.415], [-1.456, 20.451, 16.395], [-1.077, 14.838, 16.406], [-0.396, 10.581, 17.011], [-0.193, 5.384, 16.769], [-0.018, 0.302, 16.478], [0.331, 17.752, 15.744], [0.798, 12.664, 15.319], [1.38, 7.89, 15.384], [1.557, 2.763, 15.586], [0.109, 23.196, 15.669], [0.33, 20.6, 13.735], [0.661, 15.45, 13.735], [0.991, 10.3, 13.735], [1.322, 5.15, 13.735], [1.652, 0.0, 13.735], [-1.156, 18.025, 12.718], [-0.826, 12.875, 12.718], [-0.496, 7.725, 12.718], [-0.165, 2.575, 12.718], [-1.487, 23.174, 12.718], [-1.322, 20.6, 10.819], [-0.991, 15.45, 10.819], [-0.661, 10.3, 10.819], [-0.33, 5.15, 10.819], [0.0, 0.0, 10.819], [0.496, 18.025, 9.783], [0.826, 12.875, 9.783], [1.156, 7.725, 9.783], [1.487, 2.575, 9.783], [0.165, 23.174, 9.783], [0.33, 20.6, 8.072], [0.661, 15.45, 8.072], [0.991, 10.3, 8.072], [1.322, 5.15, 8.072], [1.652, 0.0, 8.072], [-1.156, 18.025, 7.0], [-0.826, 12.875, 7.0], [-0.496, 7.725, 7.0], [-0.165, 2.575, 7.0], [-1.487, 23.174, 7.0]]}, "structure_after_dft": {"cell_A": [[3.304, 0.0, 0.0], [-1.652, 25.749, 0.0], [0.0, 0.0, 29.858]], "symbols": ["Mo", "Se", "Se", "Mo", "Se", "Se", "Mo", "Se", "Se", "Mo", "Se", "Se", "Mo", "Se", "Se", "Mo", "Se", "Se", "Mo", "Se", "Se", "Mo", "Se", "Se", "Mo", "Se", "Se", "Sc", "Sc", "Sc", "Sc", "Sc", "Sc", "Sc", "Sc", "Sc", "Sc", "Sc", "Sc", "Sc", "Sc", "Sc", "Sc", "Sc", "Sc", "Sc", "Sc", "Sc", "Sc", "Sc", "Sc", "Sc", "Sc", "Sc", "Sc", "Sc", "Sc", "Sc", "Sc", "Sc", "Sc", "Sc", "Sc", "Sc", "Sc", "Sc", "Sc"], "positions_A": [[3.326, 1.175, 20.074], [3.302, 2.466, 22.17], [3.274, 2.69, 17.73], [4.947, 3.512, 20.661], [4.924, 5.223, 22.583], [4.869, 5.66, 19.284], [3.236, 6.414, 21.067], [3.352, 8.242, 22.75], [3.056, 7.894, 17.368], [5.001, 8.797, 20.991], [4.98, 11.085, 22.09], [4.884, 10.324, 18.985], [3.315, 11.759, 20.285], [3.541, 13.955, 21.508], [3.63, 13.442, 18.164], [5.23, 14.814, 19.809], [5.152, 16.732, 21.476], [5.157, 16.84, 18.053], [3.49, 17.639, 19.841], [3.463, 19.694, 21.402], [3.49, 19.658, 18.197], [5.112, 20.87, 19.843], [5.059, 22.61, 21.623], [5.058, 22.778, 17.866], [3.402, 23.319, 19.882], [3.342, 25.468, 21.476], [3.339, 25.561, 18.556], [-1.441, 20.584, 16.352], [-1.135, 14.864, 16.464], [-0.514, 10.36, 16.608], [-0.182, 5.314, 16.981], [0.025, 0.215, 16.468], [0.276, 17.847, 15.841], [0.737, 12.718, 15.342], [1.363, 7.727, 15.386], [1.59, 2.755, 15.561], [0.128, 23.237, 15.57], [0.33, 20.6, 13.725], [0.661, 15.45, 13.725], [0.991, 10.3, 13.725], [1.322, 5.15, 13.725], [1.652, 0.0, 13.725], [-1.156, 18.025, 12.7], [-0.826, 12.875, 12.7], [-0.496, 7.725, 12.7], [-0.165, 2.575, 12.7], [-1.487, 23.174, 12.7], [-1.322, 20.6, 10.808], [-0.991, 15.45, 10.808], [-0.661, 10.3, 10.808], [-0.33, 5.15, 10.808], [0.0, 0.0, 10.808], [0.496, 18.025, 9.755], [0.826, 12.875, 9.755], [1.156, 7.725, 9.755], [1.487, 2.575, 9.755], [0.165, 23.174, 9.755], [0.33, 20.6, 8.047], [0.661, 15.45, 8.047], [0.991, 10.3, 8.047], [1.322, 5.15, 8.047], [1.652, 0.0, 8.047], [-1.156, 18.025, 7.008], [-0.826, 12.875, 7.008], [-0.496, 7.725, 7.008], [-0.165, 2.575, 7.008], [-1.487, 23.174, 7.008]]}}], "notes_on_the_results": {"notes": ["in the first cell, the contact's top atoms have rearranged, by up to 0.70 Å over the learned potential's relaxation and DFT's, while the slab's underside was held flat, so the barriers and the step in the vacuum level include any change that this makes in the contact", "in the first cell, the atoms of the sheet's lowest plane lie from 0.71 to 2.67 Å over the contact's top plane, and the barriers are means over places that differ by up to 0.55 eV", "in the second cell, the contact's top atoms have rearranged, by up to 0.59 Å over the learned potential's relaxation and DFT's, while the slab's underside was held flat, so the barriers and the step in the vacuum level include any change that this makes in the contact", "in the second cell, the atoms of the sheet's lowest plane lie from 0.79 to 2.71 Å over the contact's top plane, and the barriers are means over places that differ by up to 0.49 eV", "a bond in the sheet has changed by over 10%, so the barriers only say where the free sheet's edges would lie"]}, "run_times": ["starting structure from the learned potential PET-MAD, 2 runs (57 to 67 atoms): 88 to 112 s each on 16 vCPUs (AMD EPYC).", "r²SCAN+rVV10 relaxation in our DFT code, 2 runs (57 to 67 atoms): 1,637 to 2,690 s each on 16 vCPUs (AMD EPYC).", "r²SCAN+rVV10 single point in our DFT code, 2 runs (57 to 67 atoms): 248 to 319 s each on 16 vCPUs (Intel Xeon).", "r²SCAN+rVV10 single points on the whole and its two parts in our DFT code, 2 runs (57 to 67 atoms): 355 to 478 s each on 16 vCPUs (AMD EPYC)."]}